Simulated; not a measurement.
{"formula": "Bi2Ru2O7", "space_group": "Fd-3m", "property": "lattice thermal conductivity", "of": {"temperature_K": 300}, "method": {"name": "harmonic phonons by finite displacements in r²SCAN", "program": "Our DFT code for the forces and phonopy 4.13 for the interpolation, with our own scripts for the force constants and sums", "known_error": "In our tests of r²SCAN, 11 of 136 crystals with a measured structure had an imaginary mode, and in 7 crystals whose lowest mode was at 20i to 73i cm⁻¹, VASP's lay within 9 cm⁻¹ of it."}, "notes": ["Its magnetic state has less symmetry than its space group, as has any distortion that comes with it, which can split modes, and where it makes two kinds of one named point, the softer is listed.", "The electrons are smeared by 0.15 eV, which weakens any anomaly that comes from the Fermi surface.", "The k-points can move a metal's low modes far: in our tests a denser mesh raised one by half in one metal, and made a large imaginary one real in another.", "The spectrum is that of this magnetic state, and weak moments that the real metal lacks could hide an instability.", "The vibrations are calculated without spin–orbit coupling, which can shift them with such heavy atoms.", "The remaining notes are on the crystal's structure and ground state.", "Without a U, r²SCAN can turn an insulating oxide or halide with moments into a metal.", "The magnetic orders were compared without spin–orbit coupling, which is strong on Ru, and can change which is lowest.", "r²SCAN can give a metal moments that are too large, or that the real one lacks, and can choose the wrong order."], "caution": "Some of these results are doubtful; see the notes after them.", "structure": {"origin_choice": 2, "cell": {"a": 10.333}, "sites": [["Bi", "16c", 0, 0, 0], ["Ru", "16d", 0.5, 0.5, 0.5], ["O", "8a", 0.125, 0.125, 0.125], ["O", "48f", 0.4221, 0.125, 0.125]], "relaxed_in": "r²SCAN", "starting_structure": "a calculated one from the Materials Project"}, "values": {"conductivity_W_per_m_K": null}, "ground_state": {"method": "r²SCAN", "program": "our DFT code", "energy_above_hull_meV_per_atom": 8, "magnetic_order": "antiferromagnetic"}, "notes_on_the_results": {"notes": ["No conductivity was calculated, since the Boltzmann equation needs every phonon to be real.", "The imaginary modes weren't calculated again with more k-points, although too few can make one where the bands are steep.", "There are imaginary modes at 4 of the 4 wavevectors that were calculated. The lowest calculated mode is 57i cm⁻¹ at L. It has 95% of its kinetic energy on Bi, and moves the atoms mostly across the wavevector. Bi moves furthest. So in r²SCAN the crystal would distort at 0 K, but that functional can invent such a mode in a magnetic metal. In our test it gave a stable ferromagnet (hcp Co) a mode of about 250i cm⁻¹ in two codes, where PBEsol has a real one at 266 cm⁻¹.", "The remaining notes are on the crystal's structure and ground state.", "One compound that might be among its lowest competing phases, Bi₁₅Ru₁₆O₅₅ (from the Materials Project, space group Cm, with 172 atoms in its primitive cell), went uncalculated, so the energy above the hull may be too low.", "In its magnetic order, a distortion shifts atoms by up to 0.01 Å, which is averaged out in the structure that is given."]}, "run_times": {"this_property": ["Our DFT code, r²SCAN single point, 50 runs (spin-polarised): from 25 s (22 atoms, 6×6×6 k-mesh) to 5.4 min (44 atoms, 108 k-points) on 16 vCPUs (AMD EPYC), summing to 2.8 h.", "phonopy, phonon spectrum and thermal properties from given force constants (22 atoms): 3 s on 4 vCPUs (Intel Xeon).", "phonopy, phonon density of states from given force constants (22 atoms): 2 s on 4 vCPUs (Intel Xeon).", "Together these used 44 vCPU-hours."]}}